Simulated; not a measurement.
{"formula": "Rb2AcPuO6", "space_group": "Fm-3m", "property": "relaxed structure and formation energy", "method": {"name": "r²SCAN", "program": "dft", "known_error": "On compounds of Pa to Cm in our tests, with or without rVV10, it missed over 50 measured formation enthalpies by 0.07 to 0.08 eV per atom and 147 volumes by 2.2% on average."}, "notes": ["A learned potential took the relaxation's first steps, and DFT finished it. No distortion of lower symmetry was looked for, except any that an order of spins or orbitals brings, so the crystal may be unstable against one.", "The values with spin–orbit coupling rest on a further run, with no atom moved and the spins started along c. All the others leave it out. With Pa to Cm we haven't tested the coupling's effect on the formation energy against measurement, and it can differ much between functionals and between programs.", "The hull is built from a list of measured and predicted phases of these elements, in the same method. Most of those were relaxed by a learned potential and then loosely by DFT, which in a few left the potential's cell as it was.", "In our tests the cohesive energies of Th to Cm missed by up to 1 eV per atom.", "The density takes Pu's mass number as 244.", "The formation energy is relative to bcc Rb, fcc Ac, distorted δ-Pu (not its usual form, antiferromagnetic in r²SCAN, unlike the real metal) and O₂ molecules.", "Our list of phases has no other structure of this formula, so none was compared.", "A partly filled 5f shell has several states in r²SCAN, and a calculation can end in one that is up to 0.1 eV per atom above the lowest, with another gap and another ranking of the magnetic orders.", "The moments on plutonium are the spins alone, without the orbital moment, which opposes the spin and is usually as large or larger. The real moments on plutonium, and their order, may be quite different, or they may vanish.", "Actinium and plutonium have no stable isotopes, so this crystal is radioactive.", "Its gap is called direct or indirect in the zone of the magnetic cell, which is twice as large as the crystal's primitive cell and folds its bands. r²SCAN puts the filled 5f levels of plutonium too high and the empty ones too low, so the real gap may be much wider than r²SCAN's, as it was by 1.5 to 2 eV in our tests of three dioxides.", "With spin–orbit coupling a gap in r²SCAN is usually too narrow, so it needn't be nearer the real one than the gap without.", "r²SCAN can choose the wrong magnetic order, or give one to a crystal that really has none."], "values": {"formation_energy_eV_per_atom": -2.676, "energy_above_hull_meV_per_atom": 0, "cohesive_energy_eV_per_atom": 5.21, "band_gap_eV": 2.04, "gap_is_direct": true, "least_direct_gap_eV": 2.04, "density_g_per_cm3": 6.84, "volume_Å3_per_atom": 17.93, "magnetic_order": "antiferromagnetic", "kind_of_order_is_decided_in_this_method": true, "net_moment_μB_per_formula_unit": 0.0, "formation_energy_with_spin_orbit_eV_per_atom": -2.74, "band_gap_with_spin_orbit_eV": 1.38, "dimensions_of_bonding": 3, "is_polar": false, "nearest_neighbours_Å": {"Pu–O": 2.01, "Ac–O": 2.47, "Rb–O": 3.17}, "neighbours": {"Rb": "12 O at 3.17 Å [RbO₁₂ cuboctahedron]", "Ac": "6 O at 2.47 Å [AcO₆ octahedron]", "Pu": "6 O at 2.01 Å [PuO₆ octahedron]", "O": "1 Pu at 2.01 Å, 1 Ac at 2.47 Å and 4 Rb at 3.17 Å"}, "shortest_distances_of_other_pairs_Å": {"Rb–Ac": 3.88, "Rb–Pu": 3.88}, "lowest_mixture_of_other_formulas": [{"formula": "Rb2PuO4", "space_group": "I4/mmm", "share_of_atoms": 0.7, "formation_energy_eV_per_atom": -2.46, "structure_is_from": "the Materials Project"}, {"formula": "Ac2O2(O2)", "space_group": "C2/m", "share_of_atoms": 0.3, "formation_energy_eV_per_atom": -3.087, "structure_is_by_analogy": true}], "energy_above_that_mixture_meV_per_atom": -28}, "structure": {"cell": {"a": 8.951}, "sites": [["Rb", "8c", 0.25, 0.25, 0.25], ["Ac", "4a", 0, 0, 0], ["Pu", "4b", 0.5, 0.5, 0.5], ["O", "24e", 0.2757, 0, 0]], "relaxed_in": "r²SCAN", "before_relaxation": {"source": "a calculated one from the Alexandria database", "space_group": "Fm-3m", "cell": {"a": 9.024}, "sites": [["Rb", "8c", 0.25, 0.25, 0.25], ["Ac", "4a", 0, 0, 0], ["Pu", "4b", 0.5, 0.5, 0.5], ["O", "24e", 0.2751, 0, 0]]}}, "notes_on_the_results": {"notes": ["Through its 6 O, Ac shares corners with 6 Pu. Through its 6 O, Pu shares corners with 6 Ac. That count leaves out Rb."]}, "run_times": {"relaxation_and_ground_state": ["The learned potential PET-OMat, first guess at the structure, which DFT may not use (10 atoms): 8 s on 4 vCPUs (Intel Xeon).", "r²SCAN single point, 7 runs: from 7 s (10 atoms, 4×4×4 k-mesh, light settings) to 50 s (10 atoms, 4×4×4 k-mesh, spin-polarised) on 4 vCPUs, summing to 2.8 min.", "r²SCAN single point, 3 runs (20 atoms, spin-polarised): from 13 s (108 k-points) to 31 s (32 k-points, light settings) on 16 vCPUs (AMD EPYC), summing to 60 s.", "r²SCAN relaxation (10 atoms, 4×4×4 k-mesh, spin-polarised, 4 steps): 33 s on 4 vCPUs (Intel Xeon).", "r²SCAN single point with band energies, 2 runs (20 atoms, 108 k-points, spin-polarised): 16 s (bands at 19 k-points) and 17 s (bands at 39 k-points) on 16 vCPUs (AMD EPYC).", "r²SCAN single point with band energies (20 atoms, 25 k-points, bands at 8 k-points, spin-polarised): 39 s on 4 vCPUs (Intel Xeon).", "r²SCAN+SOC single point with band energies, 2 runs (20 atoms, 25 k-points): 80 s (bands at 8 k-points) and 8.3 min (with a search for the band edges over many further k-points) on 16 vCPUs.", "Together these used 3.3 vCPU-hours."]}}